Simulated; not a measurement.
{"formula": "HfTaCr4", "space_group": "F-43m", "property": "electric field gradients and quadrupole couplings", "method": {"name": "r²SCAN", "program": "dft", "known_error": "In our tests on 74 crystals, 83 quadrupole couplings of various elements lay typically 10% from the measured ones, and within 25% four times in five, though small ones can be far off."}, "notes": ["The gradients are for atoms at rest. Vzz is the tensor's principal value of largest size. A coupling is the size of eQVzz/h, for the isotope's tabulated quadrupole moment Q (Stone, IAEA, INDC(NDS)-0833, 2021).", "Spin–orbit coupling is left out, which can move the gradients at and beside Hf and Ta. In our tests it moved some heavy elements' by next to nothing, and Bi's in Bi₂Se₃ by over half.", "The remaining notes are on the crystal's structure and ground state.", "r²SCAN puts the magnetic metals Cr, Fe and Co too low in energy beside many of their compounds, so one that has been made can seem unstable, most of all where that element is among its competing phases."], "structure": {"cell": {"a": 6.97}, "sites": [["Hf", "4a", 0, 0, 0], ["Ta", "4c", 0.25, 0.25, 0.25], ["Cr", "16e", 0.6248, 0.6248, 0.6248]], "relaxed_in": "r²SCAN", "starting_structure": "a calculated one, made by putting other elements into a structure from the Materials Project or the Crystallography Open Database and relaxing it with the learned potential PET-OMat"}, "values": {"sites": {"Hf": {"Vzz_1e21_V_per_m2": 0.0}, "Ta": {"Vzz_1e21_V_per_m2": 0.0}, "Cr": {"Vzz_1e21_V_per_m2": -1.24, "asymmetry": 0.0, "Vzz_axis": "along ⟨111⟩", "isotope": "53Cr", "quadrupole_coupling_size_MHz": 4.5, "highest_NQR_line_MHz": 2.25}}}, "ground_state": {"method": "r²SCAN", "program": "dft", "energy_above_hull_meV_per_atom": 66, "magnetic_order": "none"}, "notes_on_the_results": {"notes": ["Among the atoms of Cr, Vzz lies along 4 different directions.", "By Löwdin's projections, Cr's d orbitals hold 5.23 electrons, and dxy + dx²−y² − (dxz + dyz)/2 − dz² is −0.02, with z along the axis of Vzz. These counts move charge from anions to cations, so they compare only between sites with like neighbours, and to about 0.03 electron. A positive imbalance makes Vzz more positive, but uneven p orbitals, which aren't counted, often outweigh it."]}, "run_times": {"this_property": ["r²SCAN single point with electric field gradients, 2 runs (6 atoms): 17 s (13×13×13 k-mesh) and 30 s (17×17×17 k-mesh) on 4 vCPUs (AMD EPYC).", "r²SCAN single point (6 atoms, 1,024 k-points): 12 s on 4 vCPUs (AMD EPYC).", "Together these used 3.9 vCPU-minutes."]}}